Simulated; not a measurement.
{"material": "Pm-3m TiTc(110) on Pm-3m TmIn₃(100)", "family": "joints between two conductors", "design": {"substrate": "TmIn3", "film": "TiTc", "fit": 1}, "method": "One abrupt interface between two stoichiometric slabs in vacuum, at 0 K, with the film strained to the substrate. Each crystal was relaxed beforehand in r²SCAN+rVV10 in VASP. The learned potential PET-MAD ranked its faces and endings, and with D3 chose the arrangement, and but for a ferromagnet set the film's thinning and inner displacements and each slab's far face, which DFT holds as they are. r²SCAN+rVV10 in our DFT code (PAW, 480 eV, dipole correction) relaxed up to 6 Å on each side of the interface, and the same atoms of each slab alone, for up to three pairs of endings. The values are those of the pair with the highest work of separation less what its two cuts cost in the potential.", "check_against_measurements": {"summary": "The works were compared with published values for 30 pairs. The 6 pairs of solid elements, whose values rest on estimated surface energies, were 0.27 J/m² off (root mean square), but the 24 of a metal on a carbide, nitride or boride, mostly measured as liquid drops and then raised by 28% (the median by which the solid metals' calculated surface energies exceed their liquids' measured surface tensions), were 1.3 J/m² too high on average, and their differences hardly beat predicting none (1.15 against 1.26 J/m²). The work functions of 41 faces, nearly all of elements, were 0.31 eV off, and 0.11 eV too low on average. Works between other compounds, and the distance, are unchecked. About a fifth of the library was added after this comparison: most of its magnets, ordered alloys and semimetals, every crystal of over 24 atoms, and those with Pr, Nd or a noble gas.", "properties": {"work of separation": {"bar": "missed, with an error in a change of 1.18 J/m², against a bar of 0.45 and 1.44 for predicting no change", "least_change_taken_as_resolved": "1.45 J/m²"}, "contact potential": {"bar": "missed, with an error in a change of 0.41 eV, against a bar of 0.30 and 0.82 for predicting no change", "least_change_taken_as_resolved": "0.45 eV"}}}, "known_limit": "Where our DFT code holds a lanthanide's 4f shell in the core, it uses pslibrary's PAW files with an added f projector. That projector was set by agreement with VASP, so a repeat in VASP isn't wholly independent. Where a line on other endings gives only their values, their warnings weren't printed. Such an ending may have a field, charge in its bands, next to no gap or rearranged atoms, as about half of those in a test of junctions did.", "warnings": ["The 4f electrons of Tm are held in the core, as for a trivalent atom.", "Nothing tests whether the two crystals would react, or whether this interface could be grown. Other faces, endings or oxygen contents can give very different values."], "substrate": {"formula": "TmIn3", "space_group": "Pm-3m", "lattice_lengths_A": [4.554, 4.554, 4.554], "face": "(100)", "cells_in_the_ending": 1, "outer_planes_before_relaxing": "TmIn, In₂ at 2.3 Å", "bare_work_function_eV": 3.61}, "film": {"formula": "TiTc", "space_group": "Pm-3m", "lattice_lengths_A": [3.088, 3.088, 3.088], "face": "(110)", "cells_in_the_ending": 1, "outer_planes_before_relaxing": "TiTc, TiTc at 2.2 Å", "bare_work_function_eV": 4.59}, "fit": "3 cells of TiTc(110) on 2 of TmIn₃(100), with [1-10] along [010], in 41.5 Å² and 60 atoms; the film is strained by +4.3% and −1.7% in the plane and −1.7% along its normal", "values": {"work_of_separation_J_per_m2": 3.11, "shortest_distance_across_A": 2.59, "contact_potential_eV": 0.98}, "standard_errors": {}, "definitions": {"work_of_separation_J_per_m2": "The energy to part the interface into two relaxed slabs, with the film still strained.", "shortest_distance_across_A": "The shortest distance between an atom of the substrate and one of the film.", "contact_potential_eV": "The film's work function less the substrate's, on the bare faces that join."}, "search": ["the learned potential PET-MAD, with D3's dispersion, relaxed 32 placings of 2 pairs of endings, and has a work of separation of 3.09 J/m² for this one", "TmIn₃ ends, before relaxing and in one cell of its face, in TmIn, In₂ at 2.3 Å", "TiTc ends, before relaxing and in one cell of its face, in TiTc, TiTc at 2.2 Å", "the potential has no spin, and was given Y in place of Tm"], "other_endings": ["in the same DFT with TmIn₃ ending in In₂, TmIn at 2.3 Å, which ranks 0.11 J/m² behind: contact potential +0.31 eV and work of separation 3.00 J/m²"], "bonding": "shortest distance across 2.59 Å (Tc–Tm, the film's atom first); contacts within 1.17 times their covalent radii and 0.7 Å of both atoms' shortest: Tc–Tm 7.2 per nm² at 2.59–2.89 Å, Ti–In 9.6 per nm² at 2.76–3.15 Å, Tc–In 9.6 per nm² at 3.20–3.21 Å, Ti–Tm 4.8 per nm² at 3.39 Å", "structure": {"cell_A": [[4.554, 0.0, 0.0], [0.0, 9.109, 0.0], [0.0, 0.0, 38.4]], "symbols": "In In Tm In In In Tm In In In Tm In In In Tm In In In Tm In In In Tm In Ti Tc Ti Tc Ti Tc Ti Tc Ti Tc Ti Tc Ti Tc Ti Tc Ti Tc Ti Tc Ti Tc Ti Tc Ti Tc Ti Tc Ti Tc Ti Tc Ti Tc Ti Tc", "substrate_atoms": 24, "positions_from_the_learned_potential_A": [[0.01, 2.27, 6.8], [2.28, 9.11, 6.8], [0.0, 9.11, 9.29], [2.28, 2.28, 9.15], [0.0, 2.28, 11.56], [2.28, 0.0, 11.56], [0.0, 0.0, 13.87], [2.28, 2.27, 13.87], [4.55, 2.25, 16.15], [2.27, 9.11, 16.28], [4.55, 0.0, 18.64], [2.28, 2.42, 18.52], [0.01, 6.83, 6.8], [2.28, 4.55, 6.8], [0.0, 4.55, 9.29], [2.28, 6.83, 9.15], [0.0, 6.83, 11.56], [2.28, 4.55, 11.56], [0.0, 4.56, 13.85], [2.28, 6.85, 13.86], [4.55, 6.86, 16.15], [2.28, 4.56, 16.13], [0.0, 4.56, 18.37], [2.28, 6.7, 18.52], [4.54, 4.55, 31.53], [2.26, 6.07, 31.6], [2.26, 4.56, 29.49], [4.54, 6.08, 29.5], [4.54, 4.56, 27.36], [2.27, 6.08, 27.36], [2.26, 4.56, 25.19], [4.54, 6.06, 25.21], [4.54, 4.56, 22.95], [2.26, 6.06, 23.02], [2.27, 4.56, 20.86], [4.54, 6.19, 20.81], [4.54, 7.59, 31.53], [2.26, 9.11, 31.6], [2.26, 7.6, 29.49], [4.54, 0.0, 29.5], [4.54, 7.6, 27.36], [2.27, 0.01, 27.36], [2.26, 7.58, 25.25], [4.54, 0.01, 25.26], [4.54, 7.54, 23.16], [2.26, 0.01, 23.18], [2.26, 7.64, 21.11], [4.54, 0.0, 21.27], [4.54, 1.52, 31.53], [2.26, 3.04, 31.6], [2.26, 1.52, 29.49], [4.54, 3.04, 29.5], [4.54, 1.52, 27.36], [2.27, 3.04, 27.36], [2.26, 1.54, 25.25], [4.54, 3.06, 25.21], [4.54, 1.58, 23.16], [2.26, 3.06, 23.02], [2.26, 1.48, 21.1], [4.54, 2.92, 20.8]], "relaxed_positions_A": [[0.01, 2.27, 6.8], [2.28, 9.11, 6.8], [0.0, 9.11, 9.29], [2.28, 2.28, 9.15], [0.0, 2.28, 11.56], [2.28, 0.0, 11.56], [-0.0, 0.0, 13.86], [2.28, 2.26, 13.83], [4.55, 2.27, 16.11], [2.27, 9.11, 16.24], [4.55, 0.0, 18.53], [2.27, 2.44, 18.47], [0.01, 6.83, 6.8], [2.28, 4.55, 6.8], [0.0, 4.55, 9.29], [2.28, 6.83, 9.15], [0.0, 6.83, 11.56], [2.28, 4.55, 11.56], [-0.0, 4.56, 13.82], [2.28, 6.85, 13.83], [4.55, 6.84, 16.11], [2.27, 4.56, 16.09], [-0.0, 4.56, 18.29], [2.27, 6.67, 18.47], [4.54, 4.55, 31.45], [2.26, 6.07, 31.52], [2.26, 4.56, 29.4], [4.54, 6.08, 29.42], [4.54, 4.56, 27.28], [2.27, 6.08, 27.28], [2.27, 4.56, 25.13], [4.54, 6.06, 25.12], [4.54, 4.56, 22.88], [2.27, 6.05, 22.95], [2.27, 4.56, 20.8], [4.54, 6.19, 20.68], [4.54, 7.59, 31.45], [2.26, 9.11, 31.52], [2.26, 7.59, 29.4], [4.54, 0.0, 29.42], [4.54, 7.6, 27.28], [2.27, 0.0, 27.28], [2.26, 7.58, 25.18], [4.54, 0.0, 25.16], [4.54, 7.55, 23.06], [2.26, 0.0, 23.08], [2.26, 7.66, 21.05], [4.54, 0.0, 21.13], [4.54, 1.52, 31.45], [2.26, 3.03, 31.52], [2.26, 1.52, 29.4], [4.54, 3.04, 29.42], [4.54, 1.52, 27.28], [2.27, 3.04, 27.28], [2.26, 1.54, 25.18], [4.54, 3.06, 25.12], [4.54, 1.57, 23.06], [2.27, 3.07, 22.95], [2.26, 1.46, 21.05], [4.54, 2.92, 20.68]], "largest_force_eV_per_A": 0.066}, "run_times": ["structure search with the learned potential PET-MAD and D3 (60 atoms): 111 s on 16 vCPUs (AMD EPYC).", "r²SCAN+rVV10 relaxation of a slab in our DFT code, 5 runs (24 to 60 atoms): 28 to 175 s each on 16 vCPUs (AMD EPYC, Intel Xeon).", "r²SCAN+rVV10 single point of a slab in our DFT code, 5 runs (24 to 60 atoms): 27 to 209 s each on 16 vCPUs (AMD EPYC, Intel Xeon)."]}